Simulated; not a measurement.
{"formula": "Zr6Sn2C", "space_group": "Fm-3m", "property": "orbital make-up of the electronic states", "method": {"name": "r²SCAN, with Löwdin's projections of the states", "program": "our DFT code", "known_error": "In our tests on 61 crystals, our DFT code and VASP agreed within 0.05 eV on a centre and 1 point on a share nine times in ten, but another choice of orbitals often changes a share by 10 to 60% of itself, and typically moves a centre by 0.1 eV, or by 0.3 for an early metal's d and 0.7 for a metal's p."}, "notes": ["Our DFT code projects the states on free atoms' orbitals, made orthogonal by Löwdin's method, and our own script averages over energy, so counts and shares are approximate.", "A shell's centre is the mean energy of the middle 80% of its filled states, over all its element's atoms, and its marks are the means around their 10% and 90% points. Its count includes its share of the bonds, so a formally empty shell has one too.", "Energies are from the Fermi level, and states are counted down to −17 eV. A shell may have gaps between its marks, so its centre is a mean and needn't be a level. Weight in a distant band can pull a mark far out, and the centre too.", "Densities of states are of both spins, and are converged to about 5%, except beside narrow peaks and in dips. Those at the Fermi level are averaged over about 0.1 eV, so beside a steep edge they take in its tail.", "The rest of the states lies in shells that aren't named, such as most elements' outer s, or in no orbital, as between the atoms. Most metals' empty p shells aren't projected on, so their neighbours' counts and shares take in part of that weight.", "These states are calculated without spin–orbit coupling, which would split Sn 5p."], "values": {"filled_shells": {"Zr 4d": {"electrons_per_atom": 3.1, "centre_eV": -1.8, "lower_mark_eV": -5.1, "upper_mark_eV": -0.2}, "Sn 5s": {"electrons_per_atom": 1.3, "centre_eV": -8.09, "lower_mark_eV": -8.6, "upper_mark_eV": -6.8}, "Sn 5p": {"electrons_per_atom": 3.1, "centre_eV": -2.91, "lower_mark_eV": -4.4, "upper_mark_eV": -1.6}, "C 2p": {"electrons_per_atom": 3.2, "centre_eV": -3.55, "lower_mark_eV": -4.5, "upper_mark_eV": -1.6}}, "states_at_the_fermi_level_per_eV_per_atom": 0.35, "mean_states_per_eV_per_atom_in_ranges_from_the_fermi_level": {"−1.5 to 0 eV": 0.85, "−0.3 to 0 eV": 1.2, "0 to 0.3 eV": 0.39, "0 to 1.5 eV": 0.8}, "shares_at_the_fermi_level_percent": {"Zr 4d": 89, "C 2p": 2, "Sn 5p": 1, "the rest": 7}, "states_at_the_fermi_level_per_eV_per_atom_of_its_element": {"Zr 4d": 0.46, "Sn 5s": 0.001, "Sn 5p": 0.017, "C 2p": 0.073}}, "structure": {"cell": {"a": 9.037}, "sites": [["Zr", "24e", 0.2535, 0, 0], ["Sn", "8c", 0.25, 0.25, 0.25], ["C", "4a", 0, 0, 0]], "relaxed_in": "r²SCAN", "starting_structure": "a calculated one from the Alexandria database"}, "ground_state": {"method": "r²SCAN", "program": "our DFT code", "energy_above_hull_meV_per_atom": 95, "magnetic_order": "none"}, "notes_on_the_results": {"notes": ["Within 1.5 eV of the Fermi level the density of states, per eV and atom and averaged over about 0.1 eV, is highest (1.64) at −0.25 eV. It stays above half of that from −0.47 to −0.08 eV. Within 1.5 eV of the Fermi level it is lowest (0.29) at +0.05 eV."]}, "run_times": {"this_property": ["Our DFT code, r²SCAN single point with density of states (9 atoms, 7×7×7 k-mesh, 13×13×13 k-mesh for the density of states): 22 s on 4 vCPUs (AMD EPYC)."]}}